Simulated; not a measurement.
{"step": "SiH3N(CH3)2* → SiH2N(CH3)2* + H*", "covered_by": "CO*, 4 in the cell, or 3.4 a nm²", "face": "CoSi(100)", "about": "Part of a network of reactions for the thermal atomic layer deposition of CoSi on itself. The slab was cut from the crystal at rev-vdW-DF2's lattice (a = 4.419 Å), and is 7.5 Å thick, with its lowest 50% of atoms held and Co and Si outermost. In rev-vdW-DF2 it had the lowest surface energy, by only 1 to 3%, of 29 endings of 6 low-index faces that aren't polar, each in its smallest cell, at chemical potentials midway between those of the film's equilibria with its two neighbouring solids. In rev-vdW-DF2's tests of this slab with Cl, CO and an adatom, a finer k-mesh than the energies' moved an energy of adsorption by up to 0.008 eV (0.5%), a wider cell (where the site was the same) by 0.005 eV (0.3%), and more held layers by 0.01 eV (0.7%), where the percentages are of those energies' mean size. The clean slab has no moment in rev-vdW-DF2, but r²SCAN+rVV10 has a magnetic state that is 20 meV an atom lower, which isn't used.", "method": "Plane-wave PAW DFT in our DFT code. rev-vdW-DF2 made the structures and vibrations, from starts that learned potentials proposed, and r²SCAN+rVV10, optB88-vdW and RPBE are single points on those structures. optB88-vdW is close kin to rev-vdW-DF2, so their agreement shows little. RPBE has no dispersion, so it binds large fragments too weakly, to the slab and to each other. A star marks what is adsorbed. Energies are electronic, with no zero-point energy unless they say so. PET-MAD ran with D3 dispersion. The slab is Co48Si48, with its lowest 48 atoms held, in a cell of 1.17 nm² by 25 Å, with a dipole correction. Its k-mesh is 2×2 shifted for structures and 3×3 for energies, which are extrapolated from a Gaussian smearing of 0.2 eV. Each energy had a search for lower electronic states. rev-vdW-DF2's also tested for a magnet, and the other methods have spin only where it found one. In a bond or a structure the slab's atoms are marked (s) and the layer's (l), and z is from the slab's highest atom under the layer alone. Atoms count as bonded within 1.22 times the sum of their covalent radii plus 0.1 Å, and hollows of different stacking aren't told apart. Wavenumbers are with the slab held still, so by the reduced mass the stretch of a bond to one of its atoms is too low, by up to about half where that atom is much the lighter. The layer is held still too, so the stretch of a heavy atom's bond to one of its light atoms can be several times too low. The layer's copies are spectators, and whatever the equation names is added to them. Every structure has that same count, which stay whole on the slab but are arranged anew, and its energy is taken against the layer alone, as its own search arranged it, which needn't be the lowest way. What is added can squeeze the spectators into the rest of a small cell, which can cost more than on a wide face at this coverage. Only a metal atom that is added, bare or in a complex, may bond to spectators, and not if one of its ligands is their like. Any other bond to one counts as another species, and so as another step. Whether such a layer would form, or last at a process's temperature, isn't tested here. Each reactant and product is at its lowest found, in a cell of its own with the whole layer. But SiH3N(CH3)2* was sought by landing the free molecule, so a lower form may lie behind a barrier. A path may pass through such a form, and the values still count from the given one.", "the_layer_alone_in_rev-vdW-DF2": {"copies_by_their_bonds": {"C to 1 Co": 4}}, "search": "The learned potential PET-MAD began 18 scans and 40 guesses with the bonds half made, tried tops in 80 further arrangements of the spectators, and refined the lowest. DFT tried 4 of its lowest paths, and a lower one may exist. Moves between sites, of the spectators too, are taken to be faster than the step.", "known_errors": ["Against 15 barriers of small molecules on Ru, Rh, Ir and NiAl, derived from measurements (three are those of functionals that match molecular beams, one of them RPBE), the mean absolute error was 0.41 eV (46% of the mean size) in rev-vdW-DF2, 0.50 (55%) in r²SCAN+rVV10, 0.35 (39%) in optB88-vdW and 0.16 (18%) in RPBE. On average rev-vdW-DF2 put the 7 from the gas 0.56 eV (77%) too low, the 5 splittings on the surface 0.29 eV (31%) too low and the 3 recombinations 0.28 eV (22%) too high. In rev-vdW-DF2, 29 differences between them of over 0.2 eV (0.87 on average) were 58% off, and 86% had the right sign. So rev-vdW-DF2 missed our pass mark (0.2 eV and 25%, with differences under 50% off and 85% right in sign). RPBE met it. Trends between faces are barely tested. No measured case had a halogen, a precursor or a large ligand, or was on Mo or a silicide.", "That check is of clean faces. Among spectators only two values were checked, water's binding among O on Ru and CO's barrier to burning among O on Rh (with 0.44 of a layer, against the measured 0.5), and the mean absolute error was 0.18 eV (20% of the mean size) in rev-vdW-DF2, 0.33 (37%) in r²SCAN+rVV10, 0.18 (21%) in optB88-vdW and 0.27 (30%) in RPBE. These are too few for a pass.", "A lower arrangement may exist. A fragment that is no step's reactant has seldom had such a start.", "Of 161 random states and tops on covered faces, a search twice as long from another seed found one lower by over 0.1 eV for 29 (18%), by 1.12 eV at most, and only a higher one for 25. It found one for 1 of the 2 that had none.", "In 14 random cases with no spin in the narrower cells, VASP's r²SCAN+rVV10 gave the saddles' heights over their two ends within 0.008 eV of this program's on average (1.0% of their mean size), and 0.04 eV at worst."], "outcome": "The top is a saddle that was converged on DFT's forces, with a negative curvature along its mode. DFT relaxations from its two sides gave the structures before and after it. Those could stop at 0.05 eV/Å, so either may be a shelf and no true minimum.", "top_above_the_reactants_eV": {"covered": {"rev-vdW-DF2": 0.12, "r²SCAN+rVV10": 0.14, "optB88-vdW": 0.14, "RPBE": 0.13, "range": "0.02 eV, 15% of their mean size (0.02 eV without RPBE)"}}, "top_above_the_free_molecule_eV": {"covered": {"rev-vdW-DF2": -2.14, "r²SCAN+rVV10": -2.42, "optB88-vdW": -2.07, "RPBE": -0.72, "range": "1.70 eV, 93% of their mean size (0.35 eV without RPBE)", "signs": "agree"}, "clean": {"rev-vdW-DF2": -1.98, "r²SCAN+rVV10": -2.25, "optB88-vdW": -1.88, "RPBE": -0.73}}, "rise_of_the_top_from_the_clean_face_eV": {"rev-vdW-DF2": -0.16, "r²SCAN+rVV10": -0.16, "optB88-vdW": -0.19, "RPBE": 0.0, "range": "0.19 eV, 149% of their mean size (0.03 eV without RPBE)", "signs": "too near zero to tell"}, "entrance": "PET-MAD pressed the molecule through the layer onto the slab and lifted it off in several ways, and DFT relaxed only the highest point of the lowest one or two, with the height of its centre held and springs that keep its bonds from stretching far, which can raise it. A point whose layer then moved by over 0.8 Å is passed over, so the easiest way in may be lower. It lay 2.1 Å from the slab, and at -0.53 eV against the free molecule in rev-vdW-DF2. So no clear barrier over the gas was seen, but the potential may hide one further in. The layer moved by up to 0.4 Å in that relaxation, so a point further in may lie higher.", "rates": {"about": "By transition-state theory, at kT/h over the highest in free energy of the top and the two sides, with no tunnelling, diffusion or count of equivalent paths. Where two fragments meet, a constant is per site, and is to be multiplied by both coverages. The adsorbate's atoms vibrate harmonically on a rigid slab, with imaginary modes and those under 50 cm⁻¹ raised to that, which understates the entropy of what is loosely bound. They leave out the layer's own vibrations and the entropy of its arrangements. The products apart have no energy here, so no rise to them is counted.", "°C": [200, 300, 400], "forward": {"rev-vdW-DF2_zero_point_change_to_the_top_eV": -0.06, "rev-vdW-DF2_prefactor_over_the_top_at_300_°C_per_s": "1.5e+13", "log10_rate_constant_per_s": {"rev-vdW-DF2": [12.4, 12.6, 12.8], "r²SCAN+rVV10": [12.2, 12.4, 12.6], "optB88-vdW": [12.3, 12.5, 12.6], "RPBE": [12.4, 12.6, 12.7], "range": [0.2, 0.2, 0.2], "range_without_RPBE": [0.2, 0.2, 0.2]}}, "from_the_gas": {"about": "Of an ideal gas that is trapped at every collision, and then either leaves or takes this step, on 15 sites a nm². It assumes a free way to where the path begins, which may be a ready hole in the layer, so the real chance may be orders of magnitude lower.", "collisions_per_site_and_s_at_10_Pa": [9300.0, 8500.0, 7800.0], "log10_chance_per_collision_if_the_way_in_is_free": {"rev-vdW-DF2": [0.0, 0.0, 0.0], "r²SCAN+rVV10": [0.0, 0.0, 0.0], "optB88-vdW": [0.0, 0.0, 0.0], "RPBE": [0.0, -0.1, -0.5], "range": [0.0, 0.1, 0.5], "range_without_RPBE": [0.0, 0.0, 0.0]}}}, "in_rev-vdW-DF2": {"apart": {"SiH3N(CH3)2*": "N to 1 Si; Si to 1 Co and 1 Si; H to 1 Co", "H*": "H to 1 Co and 1 Si"}, "along_the_path": {"before": {"eV_against_the_top_on_the_structures_mesh": -0.12, "parting_Si10–H13_Å": 1.89, "bonded": "N to 1 Si; Si to 1 Co and 1 Si; H to 1 Co"}, "top": {"eV_against_the_top_on_the_structures_mesh": 0.0, "parting_Si10–H13_Å": 2.35, "bonded": "N to 1 Si; Si to 1 Co and 1 Si; H to 1 Co"}, "after": {"eV_against_the_top_on_the_structures_mesh": -0.03, "parting_Si10–H13_Å": 2.62, "bonded": "N to 1 Si; Si to 1 Co and 1 Si; H to 2 Co"}}, "at_the_top": {"bonds_to_the_slab_Å": {"N5–Si(s)": [1.97], "Si10–Co(s)": [2.21], "Si10–Si(s)": [2.81], "H13–Co(s)": [1.53]}, "own_bonds_Å": {"C1–N5": 1.48, "N5–C6": 1.49, "N5–Si10": 1.89, "Si10–H11": 1.5, "Si10–H12": 1.5}, "bader_charge_e": -0.15, "bader_charges_e": {"C1": 0.29, "N5": -1.5, "C6": 0.28, "Si10": 2.07}, "work_function_eV": {"the_layer_alone": 5.53, "with_it": 4.93}, "wavenumbers_cm-1": "356i 61 97 124 203 210 256 278 290 321 358 380 461 498 555 695 800 886 933 1008 1069 1107 1143 1209 1379 1407 1414 1420 1436 1442 1782 2105 2120 2866 2944 2974 3016 3028 3061", "to_the_nearest_spectators_Å": ["H2–C(l) 2.63", "H3–C(l) 2.71", "H13–C(l) 3.64"], "structure_Å": "C1 0.00 0.00 2.68; H2 -0.87 0.66 2.57; H3 -0.22 -0.97 2.21; H4 0.22 -0.15 3.75; N5 1.16 0.63 2.01; C6 1.34 2.01 2.55; H7 0.46 2.63 2.28; H8 2.24 2.47 2.12; H9 1.43 1.97 3.64; Si10 2.77 -0.36 2.08; H11 2.33 -1.60 2.79; H12 3.57 0.43 3.07; H13 4.68 -0.19 0.73; Si(s) 1.13 0.68 0.04; Co(s) 3.39 -0.42 -0.05; C(l) -3.13 -0.41 1.76; C(l) 0.18 -3.60 1.76; C(l) 6.45 2.83 1.75"}}, "doubts": ["Some of these results are doubtful; see the notes after them."], "notes_on_the_results": {"doubts": ["In rev-vdW-DF2 1 of 6 starts of SiH3N(CH3)2* didn't stay as they were. The lowest of those became SiH2N(CH3)2* + H*, 0.52 eV above the given state, which may be short-lived.", "On PET-MAD 11 of 56 starts of SiH3N(CH3)2* broke up, so it may split where it reaches the slab, as most of those starts put it in a ready hole in the layer. Its state is only the lowest that stayed whole."]}, "run_times": ["a search for a fragment's layers with the learned potential PET-MAD (132 atoms): 5,881 s on 16 vCPUs (AMD EPYC).", "anneals by molecular dynamics, and relaxations with a learned potential, and not DFT (104 atoms): 109 s on one shared H100.", "relaxations with a learned potential, and not DFT (104 atoms): 1 s on one shared H100.", "rev-vdW-DF2 relaxation of a slab in our DFT code, 4 runs (104 atoms): 105 to 282 s each on 16 vCPUs (AMD EPYC).", "rev-vdW-DF2 single point on a slab in our DFT code, with a search for lower electronic states, 3 runs (104 to 117 atoms): 33 to 728 s each on 16 vCPUs (AMD EPYC).", "a search for a fragment's poses with the learned potential PET-MAD (109 atoms): 1,378 s on 16 vCPUs (AMD EPYC).", "a search for a step's saddles with the learned potential PET-MAD, 2 runs (109 to 117 atoms): 1,131 to 3,027 s each on 16 vCPUs (AMD EPYC, Intel Xeon).", "a search for a fragment's poses among spectators with the learned potential PET-MAD (117 atoms): 1,369 s on 16 vCPUs (AMD EPYC).", "rev-vdW-DF2 search for a saddle and its ends in our DFT code, with the learned potential PET-MAD choosing the steps (117 atoms): 3,731 s on 16 vCPUs (AMD EPYC).", "r²SCAN+rVV10 single point on a slab in our DFT code, with a search for lower electronic states, 2 runs (104 to 117 atoms): 196 to 232 s each on 16 vCPUs (AMD EPYC).", "optB88-vdW single point on a slab in our DFT code, with a search for lower electronic states, 2 runs (104 to 117 atoms): 103 to 113 s each on 16 vCPUs (AMD EPYC, Intel Xeon).", "RPBE single point on a slab in our DFT code, with a search for lower electronic states, 2 runs (104 to 117 atoms): 71 to 106 s each on 16 vCPUs (AMD EPYC).", "rev-vdW-DF2 force constants of an adsorbate by finite differences in our DFT code, 3 runs (117 atoms): 343 to 769 s each on 16 vCPUs (AMD EPYC, Intel Xeon)."]}